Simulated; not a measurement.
{"formula": "RbTi2(PO4)3", "space_group": "R-3c", "property": "the elastic constants, and the bulk, shear and Young's moduli", "method": {"name": "small strains, starting from the crystal as relaxed in PBEsol", "program": "our DFT code", "run_in": "PBEsol", "as_run": ["Our DFT code strained the relaxed crystal, in PBEsol."], "in_general": "The cell is strained slightly along each independent direction, its atoms are relaxed, and the elastic constants are read from the stresses, in the ground state's own method and magnetic order. The moduli are Hill's means for a dense polycrystal at 0 K. They say how a perfect crystal gives at first, and nothing of when it yields or breaks. Our DFT code, VASP or ABINIT gives the forces and stresses, and our own scripts fit the constants to them. Outside our DFT code they also relax the atoms, and they correct VASP's stress for its cutoff."}, "notes": ["Our DFT code strained the relaxed crystal, in PBEsol."], "values": {"bulk_modulus_in_GPa": 121, "shear_modulus_in_GPa": 58, "Young's_modulus_in_GPa": 151}, "structure": {"cell": {"a": 8.363, "c": 23.584}, "sites": [["Rb", "6b", 0, 0, 0], ["Ti", "12c", 0, 0, 0.1506], ["P", "18e", 0.2793, 0, 0.25], ["O", "36f", 0.0314, 0.2002, 0.8985], ["O", "36f", 0.0636, 0.2109, 0.1989]], "relaxed_in": "PBEsol", "starting_structure": "a measured one from the Crystallography Open Database"}, "notes_on_the_results": {"notes": ["Elastic constants in GPa (atoms relaxed under strains of about 1%, x along a and y in the plane of a and b): C₁₁ = 169, C₁₂ = 69.7, C₁₃ = 104, C₃₃ = 225, C₄₄ = 81.1, C₁₄ = −11.9.", "A polycrystal, by Hill's mean: bulk modulus 121 GPa, shear modulus 58.4 GPa, Young's modulus 151 GPa, Poisson's ratio 0.29."]}, "run_times": {"this_calculation": ["Our DFT code, PBEsol relaxation in a fixed cell for the elastic constants, 5 runs (36 atoms, 50 k-points): from 8 s (3 steps) to 49 s (7 steps) on 16 vCPUs, summing to 2.4 min."]}}